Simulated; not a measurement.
{"formula": "Bi3ScS6", "space_group": "R-3", "property": "dielectric response", "method": {"name": "r²SCAN perturbation theory for the field, and r²SCAN+rVV10 finite displacements for the vibrations, at 0 K", "program": "dft", "known_error": "In our tests of r²SCAN on salts of Pb or Bi, without spin–orbit coupling, the static permittivity was typically 17% from the measured one and up to 68% (12 crystals), and no electronic permittivity under 10 was compared with a measurement."}, "notes": ["The indices and the reflectance, at normal incidence, hold well below the gap and above the vibrations, and the polarisability is by Clausius and Mossotti's relation. A single permittivity is a mean over directions, and the single index and the reflectance follow from the mean electronic permittivity. The principal indices are listed lowest first, and the birefringence is their spread.", "Tensors have x along a and y in the plane of a and b, and a Born tensor is that of the atom at its site's listed position, with a row for each direction of the field. An element's sites are numbered in the structure's order.", "The listed frequencies are harmonic, at Γ and transverse, with each degenerate set given once. Stability away from Γ wasn't calculated.", "The remaining notes are on the crystal's structure and ground state.", "Without spin–orbit coupling, the gap in r²SCAN+rVV10 of a compound of Pb, Bi or Po can be far wider than the real one, as it is in PbTe and Bi₂Te₃.", "With spin–orbit coupling a gap in r²SCAN+rVV10 is usually too narrow, so it needn't be nearer the real one than the gap without."], "values": {"static_permittivity": 33.4, "electronic_permittivity": 9.5, "ionic_permittivity": 23.9, "refractive_index": 3.08, "principal_refractive_indices": [2.949, 3.147, 3.147], "birefringence": 0.198, "reflectance_below_the_gap": 0.26, "electronic_polarisability_Å3_per_formula_unit": 46.0, "static_permittivity_tensor": [[38.1, 0, 0], [0, 38.1, 0], [0, 0, 24.0]], "electronic_permittivity_tensor": [[9.9, 0, 0], [0, 9.9, 0], [0, 0, 8.7]], "born_charges_e": [{"site": "Bi", "mean": 4.89, "tensor": [[5.55, 0.05, 0.04], [0.14, 4.74, 1.03], [0.27, -0.74, 4.37]]}, {"site": "Sc1", "mean": 3.95, "tensor": [[3.23, -0.13, 0], [0.13, 3.23, 0], [0, 0, 5.38]]}, {"site": "Sc2", "mean": 4.6, "tensor": [[5.51, 0.78, 0], [-0.78, 5.51, 0], [0, 0, 2.78]]}, {"site": "S1", "mean": -3.07, "tensor": [[-2.25, -0.25, 0.01], [-0.36, -2.95, 0.45], [0.33, 0.81, -4.02]]}, {"site": "S2", "mean": -3.24, "tensor": [[-4.27, -0.34, -0.47], [-0.12, -3.73, 0.61], [-0.45, 0.43, -1.71]]}], "infrared_active_frequencies_cm-1": [40, 40, 65, 71, 90, 108, 135, 144, 149, 153, 177, 189, 207, 208, 227, 243, 279, 289, 291, 307], "permittivity_that_each_adds": [1.57, 0.12, 0.9, 0.22, 1.05, 10.6, 1.0, 0.0, 1.73, 0.41, 0.15, 0.68, 0.34, 3.04, 0.17, 0.12, 0.12, 0.66, 0.68, 0.32], "other_optical_frequencies_cm-1": [46, 47, 58, 83, 92, 102, 133, 135, 165, 175, 183, 193, 224, 231, 272, 304, 311, 333], "highest_polar_longitudinal_frequency_cm-1": 347}, "structure": {"cell": {"a": 11.742, "c": 13.084}, "sites": [["Bi", "18f", 0.0562, 0.2656, 0.1986], ["Sc", "3a", 0, 0, 0], ["Sc", "3b", 0, 0, 0.5], ["S", "18f", 0.0297, 0.1985, 0.3957], ["S", "18f", 0.0323, 0.1896, 0.8828]], "relaxed_in": "r²SCAN+rVV10", "starting_structure": "a calculated one from the Alexandria database"}, "ground_state": {"method": "r²SCAN+rVV10", "program": "dft", "energy_above_hull_meV_per_atom": 62, "magnetic_order": "none"}, "notes_on_the_results": {"notes": ["Of the 23.9 that the ions add to the mean permittivity, 10.6 comes from the vibration at 108 cm⁻¹ (kinetic energy 61% S, 21% Sc and 19% Bi) and 3.04 from that at 208 cm⁻¹ (54% S and 39% Sc). The lowest vibration that adds 0.1 or more is at 40 cm⁻¹ (80% Bi and 16% S), and adds 1.57. The polar vibrations' mean frequency, weighted by what each adds and taken over inverse squares, is 95 cm⁻¹.", "The lowest optical vibration's kinetic energy is 80% Bi and 16% S, and the highest one's 99% S.", "The structure's symmetry forbids piezoelectricity."]}, "run_times": {"this_property": ["r²SCAN+rVV10 finite-difference Γ-point phonons with their ground state (20 atoms, 32 k-points): 8 s on one H100 GPU.", "r²SCAN DFPT permittivity and Born charges with their ground state (20 atoms, 32 k-points, further k-points of its own for the field's response): 47 s on 16 vCPUs (AMD EPYC).", "Together these used 13 vCPU-minutes and 8 s of an H100."]}}